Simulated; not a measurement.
{"formula": "Ba2VSe5", "space_group": "Cm", "property": "optical response and colour of a metal", "method": {"name": "r²SCAN+rVV10", "program": "dft", "known_error": "In our tests on 21 metals, its reflectance near 633 nm missed the measured one by 4 percentage points in the median, but by 19 to 28 in copper, TiN and AuAl₂, and in an earlier test by 38 in VN."}, "notes": ["The spectrum is that of independent particles, without local fields or spin–orbit coupling. The free electrons' damping isn't calculated, but taken as 0.1 eV. The transitions between bands are smeared by 0.1 eV, and their lifetimes, which would smooth peaks and dips, are left out.", "A reflectance is a flat surface's at normal incidence, and the colour is that of its mirror reflection in daylight. They and ε are means over polarisations. The film is free-standing and has that mean ε, and the sunlight is AM1.5G. The sphere is far smaller than the wavelength, and a value for a range is a mean over photon energy. The dip is the lowest clear local minimum from 390 to 750 nm, and its place is only rough.", "The lowest plasmon is taken as the first energy at which ε₁ rises through zero with an ε₂ under 2, or under 5 if that zero is sharp. The strongest peak of energy loss can lie far higher. Over 8 eV ε₁ often grazes zero, so the plasmon can be many eV wide, and another zero could have counted. Its energy hasn't been tested against measurement."], "caution": "Some of these results are doubtful; see the notes after them.", "values": {"unscreened_plasma_energy_of_free_electrons_eV": 1.76, "least_unscreened_plasma_energy_over_polarisations_eV": 0.18, "polarisation_of_plasmon_and_onset": "in the direction in which the crystal conducts best", "lowest_plasmon_eV": 10.15, "interband_onset_eV": 0.54, "reflectance_percent": {"450 nm": 32, "550 nm": 33, "633 nm": 30, "650 nm": 30}, "permittivity_at_633_nm": {"ε1": 7.9, "ε2": 5.8}, "dip_in_reflectance": {"wavelength_nm": 400, "reflectance_percent": 22}, "interband_ε2": {"0.5 eV": 0.88, "0.75 eV": 4.0, "1 eV": 4.3, "1.25 eV": 5.4, "1.5 eV": 4.4, "2 eV": 5.7, "3 eV": 5.1, "5 eV": 4.9}, "colour_CIELAB": {"L*": 64, "a*": -6, "b*": 1, "C*": 6}, "sunlight_absorbed_by_an_opaque_piece_percent": 69, "daylight_through_a_10_nm_film_percent": 47, "width_of_hyperbolic_range_eV": 0.32, "absorption_of_a_small_sphere_in_water_um2_per_um3": {"400 to 700 nm": 15, "700 to 1350 nm": 4.7}, "mean_interband_ε2_from_800_to_2500_nm": 4.2}, "structure": {"cell": {"a": 11.687, "b": 6.994, "c": 7.445, "beta": 128.43}, "sites": [["Ba", "2a", 0, 0, 0], ["Ba", "2a", 0.4942, 0, 0.5013], ["V", "2a", 0.1887, 0, 0.6472], ["Se", "2a", 0.9485, 0, 0.4134], ["Se", "4b", 0.2535, 0.2032, 0.9767], ["Se", "4b", 0.2518, 0.2519, 0.5159]], "relaxed_in": "r²SCAN+rVV10", "starting_structure": "a calculated one from the Alexandria database"}, "ground_state": {"method": "r²SCAN+rVV10", "program": "dft", "energy_above_hull_meV_per_atom": 105, "magnetic_order": "none"}, "notes_on_the_results": {"notes": ["The free electrons' plasma energy is 1.76 eV (3.0 along b, 0.6 at 3° from c and 0.2 nearly perpendicular to the bc plane). The plasmon is given for light polarised in the direction in which the crystal conducts best. That polarisation's ε₁ first rises through zero at 0.78 eV, but with an ε₂ of 5.7 that is too damped to count as a plasmon. The lowest zero that is sharp, or has little loss, is the plasmon at 10.15 eV.", "Up to 8 eV, the mean ε₂ of the transitions between bands has local peaks of 5.4 at 1.2 eV, 10 at 2.5 eV, 7.2 at 3.9 eV and 5.9 at 5.7 eV. For light polarised in the direction in which the crystal conducts best, the ε₂ of the transitions between bands first reaches 1 at 0.54 eV. A clear window, in which it stays under 1 just above the plasmon, is looked for only where the plasmon lies under 5 eV.", "At 633 nm, depending on the polarisation, the reflectance runs from 27 to 32%, a contrast of 5 points.", "Between 0.5 and 5 eV, a small sphere of it in water absorbs with its most prominent peak at 2.85 eV, where its cross-section for each volume is 26 μm² per μm³ and ε is 1.0 + 5.1i for the polarisation that absorbs most. By 5 eV that cross-section has risen further, to 44. The sphere's plasmon needs ε₁ near −3.5 and a small ε₂.", "From 0.3 eV, the lowest energy that is looked at, to 0.62 eV the crystal is hyperbolic: ε₁ is negative for one polarisation and positive for another, and in both larger in size than ε₂. The loss matters least at 0.42 eV, where ε is −34 + 11i along b and 11 + 0.49i along a. Its upper end is set by the negative ε₁, and just beyond it ε is −6.0 + 6.4i along b.", "Its free electrons move almost only along one direction. Such a metal often opens a gap by a Peierls distortion, which needs a larger cell or less symmetry than the relaxation allows."]}, "run_times": {"this_property": ["r²SCAN+rVV10 single point with independent-particle optics (8 atoms, 288 k-points, 144-point k-mesh for the optics, 137 bands, k·p interpolation between the k-points): 47 s on 16 vCPUs (AMD EPYC)."]}}